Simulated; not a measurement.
{"formula": "TiRu7O16", "space_group": "Immm", "property": "barrier to an atom's migration", "of": {"atom": "O", "mechanism": "vacancy", "path": "the easiest"}, "method": {"name": "r²SCAN in a supercell, on paths from nudged elastic bands in the learned potential PET-OMat", "program": "The DFT code, with UPET 0.3.1 and ASE 3.30 for the paths"}, "notes": ["The barrier is the least energy, above the lowest form of one isolated vacancy, at which the hops that were found join into an endless path. The energy to make the vacancy, its binding to other defects, and zero-point motion are left out.", "The supercell has 96 atoms and repeats every 9.1 Å, with the crystal's lattice held. The vacancy is neutral, since the crystal comes out as a metal. If the real one has a gap, its vacancy may be charged, and have another barrier.", "The potential's own figures and the size corrections come from structures that the learned potential PET-OMat relaxed and DFT didn't. The potential was trained on PBE.", "Each energy has its own size correction, for the strain between the defect and its periodic copies, which the potential finds in a cell of 288 atoms.", "PET-OMat takes no spins as input, and learned mostly from parallel ones.", "An element's sites are numbered in the order in which the structure lists them.", "The search follows a limited number of forms and hops, and can miss a lower path.", "Fixed settings of the search for hops, unless a run says otherwise: BFGS relaxes the defect's forms to 0.015 eV/Å or for 150 steps, whichever comes first. Each hop is first relaxed halfway along, in up to 5 of the roomiest ways past the atoms in between. Only hops that may bear on a barrier, and a few more, get a band, by one of those ways. Another way gets one only if its middle lies below that band's top, so a lower way can be missed. A band starts with 5 to 9 images between its ends, and has springs of 1 eV/Å² and the improved tangent. FIRE moves it to 0.3 eV/Å or for 25 steps, and then, with its top image climbing and looser limits for the others, to 0.04 eV/Å or for 80 steps. A band that passes a resting place is split there. A top image that hasn't settled is then moved on its own, by BFGS. A hop is given up if its ends relax to other places, if over 0.12 eV/Å is left on its top image, or if an atom jumps over 2.2 Å between images. In a larger cell BFGS relaxes each form and saddle to 0.01 eV/Å or for 110 steps, with a saddle kept from moving along its band. Any band still running 120 minutes into the search is stopped, and so is any relaxation at 180 minutes.", "Fixed settings of DFT's correction of a hop: it takes up to 10 quasi-Newton steps, which start from the potential's force constants and move no atom over 0.2 Å. They end once the next is predicted to change the energy by under 0.02 eV, or 0.06 after the last that is allowed, and that change is added. A saddle whose first forces reach 0.15 eV/Å (rms) is also tested by a step off it, if any step is left.", "The remaining notes are on the crystal's structure and ground state.", "Without a U, r²SCAN can turn an insulating oxide or halide with moments into a metal.", "r²SCAN can give a metal moments that are too large, or that the real one lacks, and can choose the wrong order."], "caution": "The crystal's structure or ground state is in some doubt; see the notes after the results.", "structure": {"cell": {"a": 6.401, "b": 6.406, "c": 12.325}, "sites": [["Ti", "2a", 0, 0, 0], ["Ru", "2c", 0.5, 0.5, 0], ["Ru", "4i", 0, 0, 0.2483], ["Ru", "4j", 0.5, 0, 0.126], ["Ru", "4j", 0.5, 0, 0.3744], ["O", "4e", 0.3061, 0, 0], ["O", "4f", 0.1958, 0.5, 0], ["O", "8l", 0, 0.1962, 0.374], ["O", "8l", 0, 0.1973, 0.1222], ["O", "8m", 0.3018, 0, 0.2499]], "relaxed_in": "r²SCAN", "starting_structure": "an ordered model of a disordered alloy, made by putting other elements into a structure from the Materials Project or the Crystallography Open Database and relaxing it with the learned potential PET-OMat"}, "values": {"barrier_eV": 1.47, "path_crosses_the_crystal": "along a", "hops_calculated_in_DFT": [{"between": "O1 and O1", "length_Å": 2.48, "direction": "along a", "saddle_above_the_lowest_form_eV": 1.04}, {"between": "O4 and O4", "length_Å": 2.53, "direction": "along b", "saddle_above_the_lowest_form_eV": 1.35}, {"between": "O1 and O4", "length_Å": 2.78, "saddle_above_the_lowest_form_eV": 1.47}, {"between": "O5 and O4", "length_Å": 2.8, "saddle_above_the_lowest_form_eV": 1.72}], "neighbours_of_the_moving_atom": {"at_the_limiting_saddle": "1 Ti at 1.80 Å and 1 Ru at 2.09 Å", "nearest_other_atom_there": "O at 2.45 Å", "nearest_Ti_there_had_they_not_moved": "1.58 Å", "nearest_Ti_when_it_is_on_its_lattice_site": "1 at 1.97 Å"}, "size_correction_in_the_barrier_eV": -0.02, "by_the_learned_potential_alone": {"barrier_eV": 1.36, "energies_along_the_limiting_hop_without_size_correction_eV": [0.01, 0.31, 1.03, 1.38, 1.18, 0.61, 0.23], "limiting_hop_bows_by_Å": 0.2}}, "ground_state": {"method": "r²SCAN", "program": "dft", "energy_above_hull_meV_per_atom": 22, "magnetic_order": "ferrimagnetic"}, "notes_on_the_results": {"notes": ["As the potential relaxes it, without DFT, the vacancy is lowest at O1. It is 0.15 eV higher at O2, 0.19 eV higher at O5, 0.20 eV higher at O3 and 0.22 eV higher at O4.", "The supercell's net moment is 9.2 μB with the vacancy at rest, and 7.5 at the saddle. Each was started from one pattern of spins, and other states of the spins or orbitals, which weren't searched, could shift the barrier.", "On the potential's vacancy and saddle, r²SCAN found forces of 0.16 eV/Å (rms). Relaxing them in r²SCAN moved atoms by up to 0.07 Å. That took 1 step for the vacancy and 2 steps for the saddle.", "Of 31 candidate hops, the potential has a finished band for 16. With no correction for the cell's size, it has the limiting hop's top at 1.38 eV. The lowest hops that this calculation left to the potential are one from O1 to O3, of 2.78 Å, with its top at 1.59 eV; one from O5 to O4, of 2.79 Å, at 1.80 eV; one from O2 to O4, of 2.76 Å, at 1.92 eV. Those with no finished band include one from O3 to O3, of 3.10 Å along c, whose roughly relaxed middle lies at 2.74 eV.", "By the potential alone, on structures that it relaxed and with its size corrections, joining hops into one network in the ab plane takes 0.33 eV more than its own easiest path.", "Joining hops into one network in all three directions takes 1.83 eV, by a calculation that rests partly on structures which only the potential relaxed.", "In the supercell the potential has 1.38 eV for the saddle that limits its own easiest path, and on the same structures, with no atom moved, a second potential, MACE-MPA-0, has 1.38 eV.", "The remaining notes are on the crystal's structure and ground state.", "The ground state leaves out spin–orbit coupling, which is strong on Ru, and can change or remove the moments, and with them the order and any gap."]}, "run_times": {"this_property": ["The learned potential PET-OMat, relaxations and nudged elastic bands for a vacancy's hops, then single points of the smaller cell in MACE-MPA-0 (95 atoms, at least 16 paths, minima and saddles relaxed again with 287 atoms): 9.6 min on 16 vCPUs (AMD EPYC).", "The learned potential PET-OMat, finite-difference Hessian to precondition DFT's steps, 5 runs (95 atoms): 64 to 94 s each on 4 vCPUs (AMD EPYC), summing to 6.3 min.", "r²SCAN single point, 7 runs (95 atoms, 72 k-points, spin-polarised): 1.9 to 4.8 min each on 16 vCPUs (AMD EPYC), summing to 26 min.", "r²SCAN single point, 12 runs (95 atoms, 72 k-points, spin-polarised): 4.6 to 6.2 min each on 32 vCPUs (AMD EPYC), summing to 68 min.", "Together these used 46 vCPU-hours."]}}